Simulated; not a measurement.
{"material": "amorphous SiO₂/largely crystalline HfO₂ with an oxide layer of 75% Ga and 25% Ge", "family": "dipole layers between amorphous silica and largely crystalline hafnia", "design": {"dopant": "Ge", "codopant": "Ga", "share": 75}, "added_cations_1e14_per_cm2": {"Ga": 5.44, "Ge": 1.81}, "method": "Learned potentials made this structure. NEP89 quenched the two films, and PET-MAD relaxed them, and then, with every mass set to 25 u, melted the middle of the stack at 5000 K, held it at 3200 K for 4.5 ps, cooled it to 1400 K in 9 ps and then to 100 K, and relaxed it. r²SCAN at 500 eV (PAW, Γ point, dipole correction) then relaxed it for up to 12 steps, towards 0.12 eV/Å. Atoms tagged 0 stayed where the potentials put them, and those tagged 2 moved as one body. The undoped stacks' and crystalline oxides' values were calculated beforehand in the DFT code, with the same PAW files. A threshold shift is the vacuum step of a blank, which is the same stack with a layer of HfO₂, less this stack's.", "check_against_measurements": "This method missed its check: for six elements, differences between mean shifts were 0.32 V off, where 0.25 was allowed and predicting no change gives 0.44. That supports a large change's direction, and not its size. The other quantities are unchecked. No measured shift was compared for Ga. No measured shift was compared for Ge.", "limits": "There is no silicon channel, gate metal or fixed charge, and the layer was put at the interface by hand. The potentials have no explicit long-range electrostatics. PET-MAD's energies favour large dipoles more than r²SCAN's do, so it probably exaggerates differences between layers. The slab's free faces can set its gap. The melt's height is fixed by an assumed volume for each oxide, which the added thickness mostly repeats.", "note": "This is one small glass. Its step scatters from glass to glass by 0.6 to 1.2 V, depending on the layer, so only the mean of many is a prediction. A state's shares are as the DFT code divides it among the atoms, and another division would give other shares.", "zero_of_the_shifts": "The blank only adds HfO₂ to HfO₂, which should shift nothing, yet its vacuum step lies 0.26 ± 0.05 V from that of the stack with no layer, for an unknown cause. So the zero of these shifts is unsure by about that much, and those from the blank were mostly more negative than the measured ones.", "threshold_shift_of_all_cells_V": {"mean": 0.175, "standard_error": 0.072, "cells": 128, "mean_from_the_stack_with_no_layer": 0.44}, "r2SCAN": {"vacuum_step_hafnia_less_silica_eV": -0.978, "slab_gap_eV": 3.832, "highest_filled_state_shares": {"O": 0.96, "Si": 0.0, "Hf": 0.04, "Ga": 0.0, "Ge": 0.0}, "lowest_empty_state_shares": {"O": 0.58, "Si": 0.05, "Hf": 0.11, "Ga": 0.13, "Ge": 0.13}, "threshold_shift_V": -0.566, "largest_force_left_eV_per_angstrom": 0.098, "dopants": {"Ga": {"effective_coordination_number": 4.38, "oxygen_bond_angstrom": 1.889, "share_of_its_oxygens_on_Si": 0.38, "share_of_its_oxygens_on_Hf": 0.62}, "Ge": {"effective_coordination_number": 4.34, "oxygen_bond_angstrom": 1.778, "share_of_its_oxygens_on_Si": 0.44, "share_of_its_oxygens_on_Hf": 0.56}}, "Si_O_Si_bridges": 40, "oxygens_on_one_Si": 16, "O_O_bonds": 0}, "structure_from_the_learned_potentials": {"cell_angstrom": [10.5, 10.5, 29.0], "elements": "O Si Si Si O O O Si O O O O O O O Si O O Si Si O O Si O O Si O O Si O Si O Si O Si O O O Si O O O O O Si Si O O O Si O O O O Si O O Si O O O O O Si O Si O Si Si Si O O O O O Hf O Hf O O Hf Hf Hf Hf Hf O O O Hf O O O O Hf O Hf O O O O O O O O O O O O O Hf O Hf Hf O Hf Hf O O O O Hf Hf O O O Hf O O Hf O Hf Hf Hf O O O Hf O O O O Hf O O Ga Ga O O O Ga Ga O O O O Ga Ge O Ga O Ge O O O O", "tags": "111010100110101011000100100011101000011111101111011010101000010100111010111121111111212121222221221212221222122122211111211122211122221122122121111111111111111111111", "positions_angstrom": [[8.244, 9.935, 14.191], [5.809, 8.984, 10.452], [2.095, 6.932, 13.562], [6.634, 8.382, 7.662], [5.944, 0.886, 13.286], [3.826, 2.789, 8.977], [6.915, 8.729, 11.639], [9.465, 2.589, 8.429], [0.504, 2.255, 7.966], [4.868, 2.564, 20.002], [0.442, 5.636, 10.574], [0.215, 10.23, 7.923], [4.45, 8.081, 10.231], [9.564, 5.928, 6.242], [5.047, 10.305, 10.923], [0.152, 10.073, 6.288], [8.53, 2.225, 12.604], [7.706, 4.075, 11.134], [8.408, 1.641, 5.993], [4.251, 2.934, 7.437], [5.741, 6.997, 7.664], [1.48, 8.087, 10.333], [5.97, 5.375, 7.584], [7.142, 5.053, 6.521], [6.827, 6.366, 11.139], [5.689, 0.572, 6.255], [8.088, 7.968, 7.118], [10.138, 7.206, 8.553], [8.056, 2.52, 11.081], [2.976, 6.657, 14.933], [6.44, 4.911, 10.606], [8.391, 1.663, 7.628], [3.874, 3.251, 10.536], [6.766, 9.087, 9.104], [2.854, 0.858, 6.3], [1.548, 0.157, 5.628], [4.211, 0.313, 5.585], [1.348, 0.897, 10.159], [0.102, 7.176, 10.098], [9.712, 5.003, 13.919], [4.989, 4.352, 11.012], [8.287, 7.137, 13.338], [2.352, 3.687, 10.853], [4.683, 4.481, 7.138], [1.596, 3.129, 16.933], [3.013, 7.635, 10.864], [2.987, 7.818, 12.489], [9.23, 2.271, 10.007], [3.076, 2.492, 6.375], [7.539, 1.571, 17.065], [1.881, 5.475, 12.824], [6.43, 4.784, 9.02], [9.295, 7.629, 10.993], [9.149, 4.119, 8.033], [8.458, 5.885, 14.462], [2.651, 0.53, 7.911], [2.996, 6.066, 10.498], [9.586, 7.378, 7.019], [9.504, 0.503, 5.594], [8.792, 3.213, 5.594], [6.974, 1.133, 5.404], [4.204, 2.062, 11.57], [6.045, 9.573, 6.749], [5.475, 1.102, 11.729], [5.433, 1.809, 7.291], [8.686, 4.574, 6.539], [6.738, 1.652, 10.854], [7.875, 7.425, 11.783], [1.861, 5.163, 11.227], [1.196, 0.878, 8.544], [6.836, 1.386, 15.567], [10.424, 8.464, 6.122], [8.394, 2.945, 19.903], [9.87, 5.394, 18.416], [10.265, 7.935, 17.853], [3.272, 3.948, 19.511], [10.156, 1.266, 21.781], [2.964, 9.252, 19.403], [6.874, 5.471, 18.192], [0.137, 2.664, 17.563], [5.065, 6.68, 18.502], [10.043, 9.207, 19.487], [10.019, 9.239, 13.877], [6.469, 9.643, 19.396], [6.656, 5.045, 23.169], [4.411, 0.055, 18.956], [4.907, 8.997, 23.534], [0.374, 10.482, 15.269], [4.907, 7.629, 22.063], [8.353, 10.214, 19.556], [3.152, 3.795, 21.583], [6.656, 6.513, 21.775], [10.159, 3.794, 21.586], [10.155, 5.044, 23.172], [3.154, 1.266, 21.778], [6.512, 3.733, 19.374], [4.903, 3.748, 23.534], [1.408, 8.994, 23.535], [5.083, 6.305, 16.448], [10.155, 6.514, 21.779], [4.977, 5.162, 19.856], [1.408, 3.747, 23.546], [1.405, 0.936, 23.596], [8.406, 0.94, 23.595], [5.506, 8.878, 15.317], [8.402, 6.192, 23.593], [6.663, 3.792, 21.586], [4.907, 0.938, 23.588], [7.615, 3.165, 17.273], [4.906, 2.379, 22.062], [6.663, 9.042, 21.58], [1.226, 6.407, 18.339], [1.405, 7.628, 22.061], [1.405, 6.19, 23.593], [8.406, 7.631, 22.061], [10.288, 3.648, 19.508], [1.407, 2.588, 20.027], [0.673, 7.616, 13.851], [1.442, 2.143, 15.64], [5.212, 3.362, 17.788], [10.156, 10.291, 23.166], [8.47, 6.873, 17.948], [3.399, 8.058, 17.758], [4.445, 3.967, 15.357], [3.158, 6.514, 21.779], [6.658, 10.294, 23.165], [10.158, 9.043, 21.579], [6.698, 8.139, 18.115], [2.454, 0.465, 14.865], [8.64, 7.603, 19.905], [1.405, 2.381, 22.07], [8.408, 2.383, 22.068], [3.155, 10.29, 23.165], [8.411, 3.748, 23.545], [8.931, 0.716, 17.102], [1.27, 10.194, 19.106], [3.155, 5.043, 23.17], [6.66, 1.265, 21.776], [4.875, 8.098, 19.964], [4.908, 6.191, 23.596], [8.409, 8.997, 23.536], [6.135, 4.49, 16.2], [3.155, 9.042, 21.578], [1.441, 4.99, 19.691], [4.552, 1.566, 17.808], [5.546, 0.111, 15.068], [4.132, 0.975, 15.974], [10.391, 10.3, 12.312], [0.732, 2.586, 12.536], [7.844, 1.167, 13.966], [9.902, 3.298, 13.491], [3.233, 5.58, 18.07], [8.604, 6.581, 15.927], [1.467, 7.694, 19.885], [1.567, 4.682, 16.501], [3.992, 8.082, 15.898], [1.107, 1.006, 11.891], [2.825, 2.662, 17.857], [3.362, 5.221, 16.061], [7.171, 4.899, 14.548], [10.21, 1.432, 16.141], [9.276, 2.258, 14.917], [2.664, 9.164, 15.266], [2.445, 0.485, 12.913], [6.465, 0.872, 18.054]]}, "structure_after_r2SCAN": {"cell_angstrom": [10.5, 10.5, 29.0], "elements": "O Si Si Si O O O Si O O O O O O O Si O O Si Si O O Si O O Si O O Si O Si O Si O Si O O O Si O O O O O Si Si O O O Si O O O O Si O O Si O O O O O Si O Si O Si Si Si O O O O O Hf O Hf O O Hf Hf Hf Hf Hf O O O Hf O O O O Hf O Hf O O O O O O O O O O O O O Hf O Hf Hf O Hf Hf O O O O Hf Hf O O O Hf O O Hf O Hf Hf Hf O O O Hf O O O O Hf O O Ga Ga O O O Ga Ga O O O O Ga Ge O Ga O Ge O O O O", "tags": "111010100110101011000100100011101000011111101111011010101000010100111010111121111111212121222221221212221222122122211111211122211122221122122121111111111111111111111", "positions_angstrom": [[8.228, 9.869, 14.114], [5.765, 9.006, 10.42], [2.086, 6.9, 13.486], [6.634, 8.382, 7.662], [5.947, 0.844, 13.183], [3.826, 2.789, 8.977], [6.841, 8.759, 11.632], [9.465, 2.589, 8.429], [0.504, 2.255, 7.966], [4.834, 2.476, 19.785], [0.378, 5.687, 10.584], [0.215, 10.23, 7.923], [4.412, 8.1, 10.184], [9.564, 5.928, 6.242], [4.994, 10.346, 10.825], [0.152, 10.073, 6.288], [8.515, 2.173, 12.522], [7.641, 4.086, 11.162], [8.408, 1.641, 5.993], [4.251, 2.934, 7.437], [5.741, 6.997, 7.664], [1.436, 8.133, 10.32], [5.97, 5.375, 7.584], [7.142, 5.053, 6.521], [6.803, 6.411, 11.061], [5.689, 0.572, 6.255], [8.088, 7.968, 7.118], [10.138, 7.206, 8.553], [8.006, 2.537, 11.038], [2.968, 6.606, 14.837], [6.399, 4.937, 10.602], [8.391, 1.663, 7.628], [3.84, 3.289, 10.52], [6.766, 9.087, 9.104], [2.854, 0.858, 6.3], [1.548, 0.157, 5.628], [4.211, 0.313, 5.585], [1.342, 0.876, 10.141], [0.062, 7.225, 10.099], [9.714, 4.961, 13.778], [4.926, 4.424, 10.986], [8.262, 7.104, 13.256], [2.303, 3.711, 10.765], [4.683, 4.481, 7.138], [1.593, 3.086, 16.741], [2.972, 7.654, 10.805], [2.976, 7.798, 12.429], [9.208, 2.307, 9.997], [3.076, 2.492, 6.375], [7.543, 1.523, 16.951], [1.902, 5.446, 12.75], [6.43, 4.784, 9.02], [9.245, 7.719, 10.95], [9.149, 4.119, 8.033], [8.443, 5.81, 14.316], [2.651, 0.53, 7.911], [2.923, 6.097, 10.391], [9.586, 7.378, 7.019], [9.504, 0.503, 5.594], [8.792, 3.213, 5.594], [6.974, 1.133, 5.404], [4.185, 2.115, 11.564], [6.045, 9.573, 6.749], [5.437, 1.124, 11.654], [5.433, 1.809, 7.291], [8.686, 4.574, 6.539], [6.685, 1.687, 10.763], [7.829, 7.47, 11.732], [1.817, 5.181, 11.155], [1.196, 0.878, 8.544], [6.835, 1.324, 15.462], [10.424, 8.464, 6.122], [8.379, 2.859, 19.726], [9.844, 5.307, 18.238], [10.242, 7.849, 17.657], [3.24, 3.89, 19.336], [10.134, 1.183, 21.592], [2.948, 9.167, 19.226], [6.861, 5.394, 18.033], [0.144, 2.614, 17.39], [5.058, 6.603, 18.347], [10.047, 9.116, 19.299], [10.004, 9.175, 13.841], [6.466, 9.561, 19.235], [6.634, 4.962, 22.98], [4.393, -0.039, 18.774], [4.886, 8.914, 23.345], [0.399, 10.396, 15.231], [4.886, 7.546, 21.874], [8.35, 10.109, 19.388], [3.13, 3.712, 21.394], [6.634, 6.43, 21.586], [10.138, 3.711, 21.397], [10.134, 4.96, 22.983], [3.132, 1.182, 21.589], [6.504, 3.651, 19.188], [4.881, 3.665, 23.345], [1.387, 8.911, 23.346], [5.092, 6.246, 16.288], [10.133, 6.43, 21.59], [4.959, 5.077, 19.685], [1.386, 3.664, 23.357], [1.383, 0.853, 23.407], [8.384, 0.857, 23.406], [5.522, 8.821, 15.172], [8.38, 6.109, 23.404], [6.641, 3.709, 21.397], [4.885, 0.855, 23.399], [7.639, 3.119, 17.123], [4.885, 2.296, 21.873], [6.642, 8.959, 21.391], [1.195, 6.319, 18.146], [1.383, 7.545, 21.872], [1.383, 6.107, 23.404], [8.385, 7.548, 21.872], [10.269, 3.57, 19.327], [1.392, 2.517, 19.834], [0.655, 7.553, 13.778], [1.428, 2.115, 15.45], [5.224, 3.295, 17.582], [10.134, 10.208, 22.977], [8.449, 6.786, 17.794], [3.401, 7.979, 17.595], [4.457, 3.934, 15.164], [3.136, 6.431, 21.59], [6.636, 10.211, 22.976], [10.136, 8.96, 21.39], [6.685, 8.062, 17.96], [2.472, 0.414, 14.776], [8.639, 7.505, 19.73], [1.383, 2.298, 21.881], [8.386, 2.3, 21.879], [3.133, 10.207, 22.976], [8.389, 3.665, 23.356], [8.926, 0.663, 16.985], [1.262, 10.11, 18.897], [3.133, 4.96, 22.981], [6.638, 1.182, 21.586], [4.855, 8.02, 19.791], [4.886, 6.107, 23.407], [8.388, 8.914, 23.347], [6.14, 4.435, 16.025], [3.133, 8.959, 21.389], [1.415, 4.92, 19.506], [4.555, 1.516, 17.704], [5.55, 0.055, 14.95], [4.144, 0.913, 15.866], [10.404, 10.268, 12.309], [0.737, 2.554, 12.466], [7.846, 1.104, 13.867], [9.894, 3.245, 13.405], [3.226, 5.499, 17.9], [8.564, 6.476, 15.786], [1.436, 7.619, 19.693], [1.55, 4.643, 16.337], [4.017, 8.009, 15.753], [1.106, 0.97, 11.864], [2.817, 2.62, 17.668], [3.37, 5.154, 15.915], [7.172, 4.801, 14.356], [10.215, 1.37, 16.032], [9.276, 2.181, 14.806], [2.701, 9.106, 15.108], [2.477, 0.448, 12.83], [6.474, 0.843, 17.961]]}, "run_times": ["melt and quench of 2 cells with the learned potential PET-MAD, 64 runs (165 atoms): 2,608 to 5,691 s each on 4 vCPUs (AMD EPYC, Intel Xeon).", "r²SCAN relaxation, 128 runs (165 atoms): 103 to 816 s each on 16 vCPUs (AMD EPYC, Intel Xeon).", "HSE06 single point, 4 runs (165 atoms): 396 to 759 s each on 16 vCPUs (AMD EPYC)."]}